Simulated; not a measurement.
{"formula": "C4H4CuN3O3", "space_group": "Pnma", "property": "refractive index and optical absorption", "method": {"name": "r²SCAN+rVV10 by independent particles, moved to HSE06's gap, without excitons, local fields, phonons or spin–orbit coupling", "program": "dft", "known_error": "In our tests on 54 crystals with direct gaps over 1.2 eV, it missed the refractive index measured below the gap by 3% on average, while Abbe numbers were about a quarter too high, and absorption near the edge was often only half the measured."}, "notes": ["The onsets share the error of HSE06's gap. In our tests on 80 compounds of Cu or Ag, HSE06 missed the measured gap by 0.35 eV on average, and was usually too narrow.", "The remaining notes are on the crystal's structure and ground state.", "r²SCAN+rVV10 puts Cu's and Ag's filled d levels too high, so such a compound's gap is typically 0.6 to 1.1 eV too narrow, and can close."], "caution": "Some of these results are doubtful; see the notes after them.", "structure": {"cell": {"a": 8.135, "b": 6.48, "c": 11.394}, "sites": [["Cu", "4c", 0.0748, 0.25, 0.1603], ["C", "8d", 0.0815, 0.1436, 0.8406], ["C", "8d", 0.1801, 0.6437, 0.0856], ["O", "4c", 0.118, 0.25, 0.3537], ["O", "4c", 0.3569, 0.25, 0.1812], ["O", "4c", 0.4447, 0.25, 0.0002], ["N", "4c", 0.4728, 0.25, 0.1068], ["N", "8d", 0.0523, 0.5341, 0.1276], ["H", "8d", 0.1889, 0.0567, 0.814], ["H", "8d", 0.215, 0.0597, 0.5524]], "relaxed_in": "r²SCAN+rVV10", "starting_structure": "a measured one from the Crystallography Open Database"}, "values": {"refractive_index_at_long_wavelengths": 1.97, "electronic_permittivity": 3.89, "refractive_index_at_589_nm": 2.22, "refractive_index_at_589_nm_by_polarisation": {"along a": 1.95, "along b": 2.77, "along c": 1.85}, "birefringence_at_long_wavelengths": 0.513, "birefringence_at_589_nm": 0.92, "abbe_number": null, "onset_of_direct_absorption_at_1_per_μm_eV": 2.42, "onset_above_band_gap_eV": 0.23, "onset_of_direct_absorption_at_10_per_μm_eV": 2.63, "direct_absorption_at_589_nm_per_μm": 0, "efficiency_of_an_ideal_solar_cell_0.5_μm_thick_by_direct_absorption_percent": 13.4}, "ground_state": {"method": "r²SCAN+rVV10", "program": "dft", "energy_above_hull_meV_per_atom": 481, "magnetic_order": "none"}, "notes_on_the_results": {"notes": ["Every transition is moved up by 1.14 eV, which makes the least direct gap 2.21 eV, as in HSE06. The band gap in HSE06 is 2.18 eV, and without phonons nothing is absorbed between the two.", "The transition across r²SCAN+rVV10's least direct gap, at Γ, is forbidden or nearly so: its Kane energy 2|p|²/m is under 0.01 eV. The first transition at that point whose mean Kane energy is 1 eV or more lies 1.31 eV higher.", "Some polarisation reaches 1 per μm at 2.35 eV, and at 2.69 eV all of them do, a spread of 0.34 eV. By axis, it is first reached at 2.69 eV along a, 2.35 eV along b and 2.50 eV along c.", "Up to 9 eV, the mean ε₂, smoothed by 0.1 eV, has peaks of 5.8 at 2.9 eV, 4.2 at 3.3 eV, 1.7 at 5.5 eV and 5.2 at 6.8 eV.", "The mean index rises by 0.5396 from 656 to 486 nm, for an Abbe number of 2.3, which doesn't count, since the crystal absorbs at or near those wavelengths.", "Sunlight (AM1.5G) offers 10.9 mA/cm² above the band gap of 2.18 eV, of which a film 500 nm thick on a mirror, with no reflection at its front, absorbs 7.8. With only the radiative loss of a perfect absorber with that gap, a film's efficiency would be 13.4%. That is as uncertain as the absorption near the edge.", "The shift exceeds the gap that it corrects, so the strength of the absorption near the edge is uncertain. Local fields would lower the index and the absorption most for light polarised perpendicular to its layers. In our tests on four layered semiconductors, that index less the one within the layers was 0.2 to 0.6 too high, so a large birefringence may be half the real one, and a small one many times too small or of the wrong sign.", "The remaining notes are on the crystal's structure and ground state.", "Its volume ends 5% smaller than in the measured structure from which it began. The calculation leaves out thermal and zero-point expansion."]}, "run_times": {"this_property": ["HSE06 single point with band energies (60 atoms, 24 k-points, bands at 5 k-points): 42 s on 32 vCPUs (AMD EPYC).", "r²SCAN+rVV10 single point with independent-particle optics (60 atoms, 36 k-points, 18-point k-mesh for the optics, 289 bands, k·p interpolation between the k-points): 43 s on 16 vCPUs (AMD EPYC).", "r²SCAN+rVV10 single point with independent-particle optics (60 atoms, 36 k-points, 1 k-point for the optics, 72 empty bands): 31 s on 16 vCPUs (AMD EPYC).", "Together these used 42 vCPU-minutes."]}}